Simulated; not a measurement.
{"formula": "TbCrO4", "space_group": "I4_122", "property": "relaxed structure and formation energy", "method": {"name": "r²SCAN+U (U = 1 eV on Cr)", "program": "our DFT code", "known_error": "On oxides and halides with a U in our tests, it missed measured formation enthalpies by 0.03 eV per atom and volumes by 1% on average. Its competing phases and elements may have used one too. Put on one zero, their energies agreed within 0.13 meV per atom in nine of ten, but about one magnetic run in fifty ended in another state."}, "notes": ["A learned potential took the relaxation's first steps, and DFT finished it. No distortion of lower symmetry was looked for, except any that an order of spins or orbitals brings, so the crystal may be unstable against one.", "The hull is built from a list of measured and predicted phases of these elements, in the same method. Most of those were relaxed by a learned potential and then loosely by DFT, which in a few left the potential's cell as it was.", "The energies of the metals with a U, and of O₂, F₂ and Cl₂, each have a shift that is fitted to measured formation enthalpies.", "Tb is calculated as trivalent, with its 4f electrons held in the core, so their moment and levels are left out. Its PAW file is pslibrary's, regenerated with an added f projector that was set by agreement with VASP.", "r²SCAN+U can choose the wrong magnetic order, or give one to a crystal that really has none.", "With a U, an order of the d orbitals can distort a crystal far more than it really does."], "caution": "Some of these results are doubtful; see the notes after them.", "structure": {"cell": {"a": 7.14, "c": 6.255}, "sites": [["Tb", "4a", 0, 0, 0], ["Cr", "4b", 0, 0, 0.5], ["O", "16g", 0.005, 0.6822, 0.9235]], "relaxed_in": "r²SCAN+U (U = 1 eV on Cr)", "before_relaxation": {"source": "a measured one from the Crystallography Open Database", "space_group": "I4_1/amd", "origin_choice": 2, "cell": {"a": 7.166, "c": 6.281}, "sites": [["Tb", "4a", 0, 0.75, 0.125], ["Cr", "4b", 0, 0.25, 0.375], ["O", "16h", 0, 0.069, 0.202]]}}, "values": {"formation_energy_eV_per_atom": -2.805, "energy_above_hull_meV_per_atom": 0, "band_gap_eV": 0.39, "gap_is_direct": false, "least_direct_gap_eV": 0.61, "density_g_per_cm3": 5.73, "volume_Å3_per_atom": 13.28, "magnetic_order_without_4f_moments": "ferromagnetic", "kind_of_order_is_decided_in_this_method": true, "net_moment_without_4f_moments_μB_per_formula_unit": 1.0, "dimensions_of_bonding": 3, "is_polar": false, "nearest_neighbours_Å": {"Cr–O": 1.69, "Tb–O": 2.32}, "neighbours": {"Tb": "8 O (4 at 2.32 and 4 at 2.42 Å)", "Cr": "4 O at 1.69 Å [CrO₄ tetrahedron, angles 100 to 116°]", "O": "1 Cr at 1.69 Å and 2 Tb at 2.32 and 2.42 Å"}, "shortest_distances_of_other_pairs_Å": {"Tb–Cr": 3.13, "Tb–Tb": 3.9, "Cr–Cr": 3.9}, "lowest_mixture_of_other_formulas": [{"formula": "Tb2Cr3O12", "space_group": "Fddd", "share_of_atoms": 0.472, "formation_energy_eV_per_atom": -2.41, "structure_is_by_analogy": true}, {"formula": "TbCrO3", "space_group": "Pnma", "share_of_atoms": 0.278, "formation_energy_eV_per_atom": -3.242, "structure_is_from": "the Materials Project"}, {"formula": "Tb2CrO6", "space_group": "C2/c", "share_of_atoms": 0.25, "formation_energy_eV_per_atom": -3.013, "structure_is_by_analogy": true}], "energy_above_that_mixture_meV_per_atom": -13}, "measured": ["Measured at an unlisted temperature, in space group I4_1/amd: a = 7.166 Å and c = 6.281 Å (Buisson et al., Solid State Communications, 1976; COD 1008092). The relaxed volume is 1.1% smaller. The relaxed crystal is less symmetric than the measured one: its atoms are displaced by up to 0.04 Å.", "The measured magnetic order is ferromagnetic, at low temperature (quoted by Climent Pascual et al., Physical Review B, 2010). The calculation holds the 4f electrons of Tb in the core, and so leaves out their moments.", "The measured Curie temperature is 22 K (quoted by Climent Pascual et al., Physical Review B, 2010). The calculation holds the 4f electrons of Tb in the core, and so leaves out their moments.", "A real order can be non-collinear, or repeat over a longer distance than any of the few arrangements that are calculated.", "Measured on TbCrO4 (I41/amd): volume 13.48 Å³/atom (diffraction).", "Measured on TbCrO4 (I41/amd): volume 13.44 Å³/atom (diffraction)."], "notes_on_the_results": {"notes": ["The crystal's structure is within 0.1 Å of space group I4_1/amd.", "The crystal's relaxation began in space group I4_1/amd with 12 atoms in the primitive cell, and didn't keep that symmetry.", "The formation energy is relative to hcp Tb (with weak ferromagnetic 5d moments in r²SCAN+U; another order or stacking of that metal may lie slightly lower), Cr's fitted energy and O₂'s fitted energy.", "Another structure of this formula, one from the Materials Project in space group I4_1/a, lies 10 meV per atom above the crystal.", "Formation energies here have false steps from one lanthanide to the next. In our tests against measurement, and relative to La₂O₃, the sesquioxides in plain r²SCAN are bound too weakly by 0.4 eV for each Pr, 0.25 for Nd and 0.1 for Sm, and too strongly for Tb to Tm. The steps are smaller in alloys. The energy above the hull mostly cancels these steps. These calculations overstate the lanthanides' contraction. In our r²SCAN tests against measured cells, insulators' volumes were typically 2% too large with Pr or Nd and 1 to 2% too small with Dy to Tm, against 0.5% too large with Y, La or Lu.", "Occupations of the d shells' natural orbitals, out of 1 for each spin, with U = 1 eV on Cr: Cr, majority 0.95, 0.44, 0.43, 0.40, 0.39 and minority 0.38, 0.36 × 2, 0.32, 0.25.", "The electrons with a U may settle in several states, and this is the lowest that a search found in this cell. The orbitals with a U have less symmetry than the starting structure, and the atoms were free to follow.", "The band gap is indirect, from a point near k = (0.44, 0.44, 0.44) to a point near k = (0.22, 0.22, 0). Both edges of the gap belong to the majority spin. The least direct gap within one spin lies at a point near k = (0.33, 0.33, 0.22). Here k is in the reciprocal axes of the conventional cell.", "In our tests on oxides of tetravalent or pentavalent Cr, so narrow a gap in r²SCAN with a U was typically a quarter of HSE06's. So it may be several times too narrow, though the only one that we could set against measurement was too wide."]}, "run_times": {"relaxation_and_ground_state": ["Our DFT code, r²SCAN+U single point, 16 runs: from 5 s (12 atoms, 5×5×5 k-mesh, light settings) to 41 s (24 atoms, 54 k-points, spin-polarised, light settings) on 4 vCPUs, summing to 4.0 min.", "Our DFT code, r²SCAN+U single point, 7 runs (spin-polarised, light settings): from 18 s (24 atoms, 64 k-points) to 42 s (48 atoms, 32 k-points) on 16 vCPUs (AMD EPYC), summing to 3.2 min.", "Our DFT code, r²SCAN+U search for the lowest filling of the orbitals, 3 runs (12 atoms, 3×3×3 k-mesh, spin-polarised, light settings): 6 to 77 s each on 4 vCPUs (AMD EPYC), summing to 2.4 min.", "Our DFT code, r²SCAN+U relaxation, 6 runs (spin-polarised): from 8 s (12 atoms, 5×5×5 k-mesh, 2 steps) to 79 s (48 atoms, 64 k-points, 4 steps) on 16 vCPUs (AMD EPYC), summing to 2.8 min.", "Our DFT code, r²SCAN+U single point with band energies, 2 runs (12 atoms, 256 k-points, spin-polarised): 13 s (bands at 36 k-points) and 18 s (bands at 96 k-points) on 16 vCPUs (AMD EPYC).", "Together these used 2.2 vCPU-hours."]}}